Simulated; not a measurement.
{"formula": "CsRb4CuP2", "space_group": "P6_3/mmc", "property": "relaxed structure and formation energy", "method": {"name": "r²SCAN+rVV10", "program": "dft"}, "notes": ["A learned potential took the relaxation's first steps, and DFT finished it. No distortion of lower symmetry was looked for, except any that an order of spins or orbitals brings, so the crystal may be unstable against one.", "The hull is built from a list of measured and predicted phases of these elements, in the same method. Most of those were relaxed by a learned potential and then loosely by DFT, which in a few left the potential's cell as it was.", "In our tests the cohesive energies of 22 transition metals missed by 0.4 eV per atom on average, and a compound carries its elements' errors in proportion.", "A label such as Rb1 counts that element's sites, in the structure's order.", "The formation energy is relative to bcc Cs, bcc Rb, fcc Cu and black P (measured enthalpies usually start from red P or else from white P, which lies higher).", "Our list of phases has no other structure of this formula, so none was compared."], "caution": "Some of these results are doubtful; see the notes after them.", "values": {"formation_energy_eV_per_atom": -0.37, "energy_above_hull_meV_per_atom": 0, "cohesive_energy_eV_per_atom": 2.29, "band_gap_eV": 0.41, "gap_is_direct": false, "least_direct_gap_eV": 0.6, "density_g_per_cm3": 3.55, "volume_Å3_per_atom": 35.06, "magnetic_order": "none", "dimensions_of_bonding": 3, "is_polar": false, "nearest_neighbours_Å": {"Cu–P": 2.22, "Rb–P": 3.34, "Cs–Cu": 3.41}, "neighbours": {"Cs": "3 Cu at 3.41 Å and 8 Rb (2 at 3.74 and 6 at 3.91 Å)", "Rb1": "3 P at 3.42 Å, 4 Rb (1 at 3.82 and 3 at 3.87 Å), 3 Cu at 3.91 Å and 3 Cs at 3.91 Å", "Rb2": "4 P (1 at 3.34 and 3 at 3.73 Å) and 1 Cs at 3.74 Å [RbP₄ tetrahedron, uneven bonds, angles 105 to 114°]", "Cu": "2 P at 2.22 Å (180° apart) and 3 Cs at 3.41 Å", "P": "1 Cu at 2.22 Å and 7 Rb (1 at 3.34, 3 at 3.42 and 3 at 3.73 Å) [distorted PCuRb₇ cube]"}, "lowest_mixture_of_other_formulas": [{"formula": "Rb5CuP2", "space_group": "R-3m", "share_of_atoms": 0.8, "formation_energy_eV_per_atom": -0.36, "structure_is_from": "Alexandria"}, {"formula": "Cs5CuP2", "space_group": "P6_3/mmc", "share_of_atoms": 0.2, "formation_energy_eV_per_atom": -0.393, "structure_is_from": "Alexandria"}], "energy_above_that_mixture_meV_per_atom": -4}, "structure": {"cell": {"a": 5.9, "c": 18.61}, "sites": [["Cs", "2c", "1/3", "2/3", 0.25], ["Rb", "4e", 0, 0, 0.1472], ["Rb", "4f", "1/3", "2/3", 0.0489], ["Cu", "2d", "1/3", "2/3", 0.75], ["P", "4f", "1/3", "2/3", 0.6306]], "relaxed_in": "r²SCAN+rVV10", "before_relaxation": {"source": "a calculated one, made by putting other elements into a structure from the Materials Project or the Crystallography Open Database and relaxing it with the learned potential PET-OMat", "space_group": "P6_3/mmc", "cell": {"a": 6.003, "c": 19.005}, "sites": [["Cs", "2c", "1/3", "2/3", 0.25], ["Rb", "4e", 0, 0, 0.1442], ["Rb", "4f", "1/3", "2/3", 0.0467], ["Cu", "2d", "1/3", "2/3", 0.75], ["P", "4f", "1/3", "2/3", 0.6314]]}}, "notes_on_the_results": {"notes": ["With a gap as narrow as this crystal's, r²SCAN+rVV10 can put the wrong valley lowest, as it does in Ge.", "No moments survive from a start with parallel spins.", "The band gap is indirect, from M to Γ. The least direct gap lies at Γ.", "In r²SCAN+rVV10, a gap as narrow as this crystal's is often half the real one, or less."], "on_the_method": {"known_error": "On compounds with a large volume per atom in our tests, it missed measured formation enthalpies by 0.06 eV per atom and volumes by 1.7% on average. Its competing phases and elements may have used any of our builds. Put on one zero, their energies agreed within 0.13 meV per atom in nine of ten, but about one magnetic run in fifty ended in another state."}}, "run_times": {"relaxation_and_ground_state": ["The learned potential PET-MAD, first guess at the structure, which DFT may not use (16 atoms): 8 s on 4 vCPUs (AMD EPYC).", "r²SCAN+rVV10 single point, 2 runs (16 atoms): 25 s (32 k-points, spin-polarised) and 25 s (96 k-points) on 4 vCPUs (Intel Xeon).", "r²SCAN+rVV10 relaxation, 2 runs (16 atoms): 5 s (98 k-points, 2 steps) and 8 s (50 k-points, 6 steps) on 16 vCPUs.", "r²SCAN+rVV10 single point with band energies, 3 runs (16 atoms, 54 k-points): from 5 s (bands at 18 k-points) to 26 s (bands at 45 k-points) on 16 vCPUs, summing to 38 s.", "Together these used 17 vCPU-minutes."]}}